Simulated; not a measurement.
{"formula": "La2AgAu4Si3", "space_group": "P-4m2", "property": "Bader charges", "method": {"name": "r²SCAN, with Bader's analysis of the density", "program": "our DFT code", "known_error": "In our tests on over 100 crystals, our DFT code's and VASP's mean charges of an element differed by 0.01 e in the median, and by about 0.3 e at most, in perchlorates, where our DFT code's match a calculation with all the electrons."}, "notes": ["Sites are numbered by element in the order of the structure's list, and are given only where an element's atoms differ by 0.05 e or more.", "A Bader charge is not an oxidation state: in a salt it's usually smaller, and in an alloy it also counts how the atoms share the space.", "Our own script averages the atoms' charges, and gives any maximum of the density on a bond between two like atoms of a non-metal or metalloid to those atoms.", "Electrons between the atoms, as in an electride, count as an atom's unless the density has a maximum there.", "The values leave out spin–orbit coupling."], "values": {"mean_charges_e": {"La": 1.66, "Ag": -0.08, "Au": -1.04, "Si": 0.3}, "charges_of_unlike_sites_e": {"Au1": -0.94, "Au2": -0.93, "Au3": -1.14, "Si1": 0.09, "Si2": 0.41}, "mean_basin_volumes_Å3": {"La": 21.7, "Ag": 18.2, "Au": 23.5, "Si": 16.0}}, "structure": {"cell": {"a": 4.422, "c": 10.411}, "sites": [["La", "2g", 0, 0.5, 0.2557], ["Ag", "1a", 0, 0, 0], ["Au", "1c", 0.5, 0.5, 0.5], ["Au", "1d", 0, 0, 0.5], ["Au", "2g", 0, 0.5, 0.8601], ["Si", "1b", 0.5, 0.5, 0], ["Si", "2g", 0, 0.5, 0.6284]], "relaxed_in": "r²SCAN", "starting_structure": "a calculated one from the Alexandria database"}, "ground_state": {"method": "r²SCAN", "program": "our DFT code", "energy_above_hull_meV_per_atom": 48, "magnetic_order": "none"}, "run_times": {"this_property": ["Our DFT code, r²SCAN single point with Bader charges (10 atoms, 432 k-points): 53 s on 4 vCPUs (Intel Xeon)."]}}